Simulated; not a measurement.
{"formula": "CuInO2", "space_group": "R-3m", "property": "the optical frequencies, with the atoms that move in each", "method": {"name": "lattice dynamics at Γ, starting from the crystal as relaxed in PBEsol", "program": "our DFT code", "run_in": "PBEsol", "as_run": ["Our DFT code calculated the vibrations at Γ by perturbation theory in PBEsol, for the relaxed crystal."], "in_general": "The harmonic frequencies at the zone centre of the primitive cell are calculated in the ground state's own method and magnetic order, for a metal or an insulator. They leave out the longitudinal shift, anharmonicity and the rest of the zone, so they can't show that a crystal is stable. Against 15 or more crystals' measurements, r²SCAN's and HSE06's highest frequency was typically 2 or 3% off, more if soft. Our DFT code gives the force constants, or VASP the forces on displaced atoms, from which our own scripts take them. The scripts impose the crystal's symmetry and the acoustic sum rule, and find the modes."}, "notes": ["Our DFT code calculated the vibrations at Γ by perturbation theory in PBEsol, for the relaxed crystal."], "values": {"lowest_optical_vibration_at_Γ_in_cm⁻¹": 125, "highest_vibration_at_Γ_without_the_longitudinal_shift_in_cm⁻¹": 655}, "structure": {"cell": {"a": 3.308, "c": 17.26}, "sites": [["Cu", "3a", 0, 0, 0], ["In", "3b", 0, 0, 0.5], ["O", "6c", 0, 0, 0.1054]], "relaxed_in": "PBEsol", "starting_structure": "a measured one from the Crystallography Open Database"}, "notes_on_the_results": {"notes": ["Optical vibrations at Γ in cm⁻¹, each with the element that has the largest share of its kinetic energy: 125 (×2, 68% Cu), 265 (47% Cu), 337 (×2, 100% O), 371 (×2, 83% O), 617 (76% O), 655 (100% O). In a polar crystal these are the transverse frequencies.", "Each element's frequency in cm⁻¹, if one of its atoms moved in every primitive cell, all in step, with the other atoms held, as a root mean square over sites and directions: Cu 221, In 169 and O 444. That leaves out the forces between an atom and its own copies, the nearest 3.3 Å away, so an atom that moved alone could be far faster. The root mean square of all the frequencies at Γ, with the three acoustic ones as zero, is 343 cm⁻¹."]}, "run_times": {"this_calculation": ["Our DFT code, PBEsol DFPT Γ-point phonons with their ground state (4 atoms, 864 k-points): 10 s on 16 vCPUs (AMD EPYC)."]}}